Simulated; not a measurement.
{"formula": "RhPdZn2", "space_group": "P4/mmm", "property": "plasma frequency and Fermi velocity", "method": {"name": "r²SCAN", "program": "The DFT code and BoltzTraP2 26.3.1", "known_error": "In our tests on 28 metals, its plasma frequencies missed the measured ones by 13% in the median and were mostly too high, most of all in the magnets Fe and FeSn, at 1.7 and 2.6 times the measured."}, "notes": ["BoltzTraP2 interpolated the bands from 336 irreducible k-points. The sums over the Fermi surface are at 300 K, without spin–orbit coupling. The plasma frequency is Drude's, unscreened. All electrons are taken to have one mean free path λ, which isn't calculated. Correlations that make electrons heavier are left out."], "values": {"plasma_frequency_eV": 5.64, "rms_fermi_velocity_1e5_m_per_s": 8.6, "resistivity_times_mean_free_path_1e-16_ohm_m2": 14.7, "lowest_plasma_frequency_eV": 5.36, "highest_plasma_frequency_eV": 5.78, "resistivity_times_mean_free_path_along_best_axis_1e-16_ohm_m2": 13.9, "resistivity_times_mean_free_path_along_worst_axis_1e-16_ohm_m2": 16.4}, "structure": {"cell": {"a": 4.225, "c": 3.034}, "sites": [["Rh", "1a", 0, 0, 0], ["Pd", "1c", 0.5, 0.5, 0], ["Zn", "2e", 0, 0.5, 0.5]], "relaxed_in": "r²SCAN", "starting_structure": "a calculated one from the Open Quantum Materials Database"}, "ground_state": {"method": "r²SCAN", "program": "dft", "energy_above_hull_meV_per_atom": 0, "magnetic_order": "none"}, "notes_on_the_results": {"notes": ["The plasma frequency is 5.78 eV in the ab plane and 5.36 along c, with a root mean square of 5.64. On their own k-mesh, these sums have 0.22 states per eV and atom at the Fermi level.", "The resistivity times λ is 13.9 × 10⁻¹⁶ Ω m² in the ab plane and 16.4 along c, with a harmonic mean of 14.7."]}, "run_times": {"this_property": ["r²SCAN single point with band energies, 3 runs (4 atoms, 784 k-points): from 12 s (bands at 135 k-points) to 15 s (bands at 336 k-points) on 4 vCPUs (AMD EPYC), summing to 40 s.", "BoltzTraP2, band interpolation and Boltzmann transport, 2 runs (4 atoms): 10 s (5 bands, 135 irreducible k-points) and 12 s (6 bands, 336 irreducible k-points) on 4 vCPUs (Intel Xeon).", "Together these used 4.1 vCPU-minutes."]}}